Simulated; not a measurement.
{"step": "Ti(N(CH3)2)4* → Ti(N(CH3)2)3* + N(CH3)2*", "face": "C54-TiSi₂(131)", "about": "Part of a network of reactions for the thermal atomic layer deposition of TiSi2 on itself. The slab was cut from the crystal at rev-vdW-DF2's lattice (a = 4.805, b = 8.267, c = 8.541 Å), and is 7.5 Å thick, with its lowest 50% of atoms held and Si and Ti outermost. In rev-vdW-DF2 its surface energy is 10% above that of the lowest face that was tried, (111), at chemical potentials midway between those of the film's equilibria with its two neighbouring solids. In rev-vdW-DF2's tests of this slab with Cl, CO and an adatom, a finer k-mesh than the energies' moved an energy of adsorption by up to 0.01 eV (0.8%), a wider cell (where the site was the same) by 0.008 eV (0.5%), and more held layers by 0.01 eV (0.7%), where the percentages are of those energies' mean size. By rev-vdW-DF2's static energies this ending would take up more Si even at the film's Si-poor limit, so a lone fragment here binds to a face that would probably be partly covered. The film is taken to be this form of the crystal, though it may grow in another, or be amorphous.", "method": "Plane-wave PAW DFT in our DFT code. rev-vdW-DF2 made the structures and vibrations, from starts that learned potentials proposed, and r²SCAN+rVV10, optB88-vdW and RPBE are single points on those structures. optB88-vdW is close kin to rev-vdW-DF2, so their agreement shows little, and RPBE has no dispersion, so it binds large fragments too weakly. A star marks what is adsorbed. Each fragment is alone in its cell on a clean face, where a film that grows is crowded and rough. Energies are electronic, with no zero-point energy unless they say so. The slab is Ti40Si80, with its lowest 60 atoms held, in a cell of 1.84 nm² by 27.5 Å, with a dipole correction. Its k-mesh is 2×2 shifted for structures and 3×3 for energies, which are extrapolated from a Gaussian smearing of 0.2 eV. Each energy had a search for lower electronic states. rev-vdW-DF2's also tested for a magnet, and the other methods have spin only where it found one. Wavenumbers are with the slab held still, so by the reduced mass the stretch of a bond to one of its atoms is too low, by up to about half where that atom is much the lighter. Reactants and products are each at their lowest found, and apart, from runs that aren't among those timed here. For a metal complex that any cycle doses, a whole silane, H2, O2, O3 and N2O, that is only among the forms in which it lands from the gas. Free molecules and solids were relaxed in rev-vdW-DF2 too, in cells and meshes of their own, and each method has one cutoff for them and the slab. Atoms count as bonded within 1.22 times the sum of their covalent radii plus 0.1 Å, and hollows of different stacking aren't told apart.", "search": "The learned potential PET-MAD began 18 scans and 40 guesses with the bonds half made, and refined the lowest, which it also tried at 24 other places. Another learned potential climbed from 32 copies of the lowest tops. DFT tried 3 of the lowest paths, and a lower one may exist. Moves between sites and conformers are taken to be faster than the step. One calculator jumped between all these structures, which is the likely cause of any warning on its trajectory's energy.", "known_errors": ["Against 15 barriers of small molecules on Ru, Rh, Ir and NiAl, derived from measurements (three are those of functionals that match molecular beams, one of them RPBE), the mean absolute error was 0.41 eV (46% of the mean size) in rev-vdW-DF2, 0.50 (55%) in r²SCAN+rVV10, 0.35 (39%) in optB88-vdW and 0.16 (18%) in RPBE. On average rev-vdW-DF2 put the 7 from the gas 0.56 eV (77%) too low, the 5 splittings on the surface 0.29 eV (31%) too low and the 3 recombinations 0.28 eV (22%) too high. In rev-vdW-DF2, 29 differences between them of over 0.2 eV (0.87 on average) were 58% off, and 86% had the right sign. So rev-vdW-DF2 missed our pass mark (0.2 eV and 25%, with differences under 50% off and 85% right in sign). RPBE met it. Trends between faces are barely tested. No measured case had a halogen, a precursor or a large ligand, or was on Mo or a silicide.", "In all 26 whole reactions that were checked against tabulated enthalpies (of metal halides, carbonyls and RuO₄), all four methods put the way from the gaseous precursor to the film too far uphill, by a mean 1.6 to 1.9 eV a molecule (47% to 57% of the mean size). Their spread doesn't show this error, and how it's shared among the steps is unknown.", "A random 162 steps were searched again on PET-MAD alone, about three times as hard and from another seed. In rev-vdW-DF2 its top was over 0.1 eV lower (about 14% of a typical barrier) in 24, and that much higher in 11. Only 10 of the lower ones were converged saddles that lead to the products, and those were at most 0.5 eV lower.", "As a test of the program alone, VASP made r²SCAN+rVV10 single points on the same structures for 1099 steps of smaller fragments without spin. Its barriers differed from our DFT code's by a mean 0.004 eV (0.6% of their mean size), and by at most 0.03."], "outcome": "On the lowest proposed path DFT found no saddle, and its start relaxed straight to the products. The top is no stationary point: DFT relaxed it with its reacting coordinates held where PET-MAD's path was highest, and with springs on any other bond within the adsorbate that was about to part.", "top_above_the_reactants_eV": {"rev-vdW-DF2": 0.12, "r²SCAN+rVV10": 0.2, "optB88-vdW": 0.03, "RPBE": -0.26, "range": "0.46 eV, 302% of their mean size (0.17 eV without RPBE)"}, "top_above_the_free_molecule_eV": {"rev-vdW-DF2": -2.72, "r²SCAN+rVV10": -2.9, "optB88-vdW": -2.87, "RPBE": -0.13, "range": "2.77 eV, 129% of their mean size (0.18 eV without RPBE)", "signs": "agree"}, "reaction_energy_eV": {"rev-vdW-DF2": -1.56, "r²SCAN+rVV10": -1.53, "optB88-vdW": -1.58, "RPBE": -2.05, "range": "0.52 eV, 31% of their mean size (0.05 eV without RPBE)", "signs": "agree"}, "rates": {"about": "By transition-state theory, at kT/h over the highest in free energy of the top and the two sides, with no tunnelling, diffusion or count of equivalent paths. Where two fragments meet, a constant is per site, and is to be multiplied by both coverages. The adsorbate's atoms vibrate harmonically on a rigid slab, with imaginary modes and those under 50 cm⁻¹ raised to that, which understates the entropy of what is loosely bound.", "°C": [200, 300, 400], "forward": {"rev-vdW-DF2_zero_point_change_to_the_top_eV": -0.03, "rev-vdW-DF2_prefactor_over_the_top_at_300_°C_per_s": "5.6e+13", "log10_rate_constant_per_s": {"rev-vdW-DF2": [12.7, 12.9, 13.1], "r²SCAN+rVV10": [11.9, 12.3, 12.6], "optB88-vdW": [13.0, 13.1, 13.1], "RPBE": [13.0, 13.1, 13.1], "range": [1.1, 0.8, 0.5], "range_without_RPBE": [1.1, 0.8, 0.5]}}, "backward": {"rev-vdW-DF2_zero_point_change_to_the_top_eV": 0.08, "rev-vdW-DF2_prefactor_over_the_top_at_300_°C_per_s": "1.1e+11", "log10_rate_constant_per_s": {"rev-vdW-DF2": [-7.7, -4.5, -2.2], "r²SCAN+rVV10": [-8.2, -4.9, -2.6], "optB88-vdW": [-7.6, -4.5, -2.3], "RPBE": [-12.6, -8.6, -5.8], "range": [5.0, 4.1, 3.6], "range_without_RPBE": [0.6, 0.4, 0.4]}}, "from_the_gas": {"about": "Of an ideal gas that is trapped at every collision, and then either leaves or takes this step, on 15 sites a nm².", "collisions_per_site_and_s_at_10_Pa": [5400.0, 4900.0, 4500.0], "log10_chance_per_collision": {"rev-vdW-DF2": [0.0, 0.0, 0.0], "r²SCAN+rVV10": [0.0, 0.0, 0.0], "optB88-vdW": [0.0, 0.0, 0.0], "RPBE": [-13.9, -13.4, -12.9], "range": [13.9, 13.4, 12.9], "range_without_RPBE": [0.0, 0.0, 0.0]}}}, "in_rev-vdW-DF2": {"apart": {"Ti(N(CH3)2)4*": "Ti to 2 Si and 2 Ti; N to 1 Ti (×2); N to 1 Si; C to 1 Ti; H to 1 Ti", "Ti(N(CH3)2)3*": "Ti to 3 Si and 2 Ti; C to 1 Ti; H to 1 Ti; N to 1 Ti (×2)", "N(CH3)2*": "N to 1 Ti"}, "along_the_path": {"top": {"eV_against_the_top_on_the_structures_mesh": 0.0, "parting_Ti1–N6_Å": 2.21, "bonded": "Ti to 1 Si and 2 Ti; N to 1 Ti (×2)"}, "after": {"eV_against_the_top_on_the_structures_mesh": -0.05, "parting_Ti1–N6_Å": 3.2, "bonded": "Ti to 1 Si and 2 Ti; N to 1 Ti (×2)"}}, "at_the_top": {"bonds_to_the_slab_Å": {"Ti1–Si(s)": [2.77], "Ti1–Ti(s)": [3.14, 3.31], "N6–Ti(s)": [2.1], "N15–Ti(s)": [1.97]}, "own_bonds_Å": {"Ti1–N6": 2.21, "C2–N6": 1.48, "N6–C7": 1.49, "C11–N15": 1.47, "N15–C16": 1.46, "Ti1–N24": 1.92, "C20–N24": 1.45, "N24–C25": 1.46, "Ti1–N33": 1.93, "C29–N33": 1.45, "N33–C34": 1.45}, "bader_charge_e": -0.21, "bader_charges_e": {"Ti1": 1.77, "C2": 0.29, "N6": -1.17, "C7": 0.29, "C11": 0.3, "N15": -1.12, "C16": 0.33, "C20": 0.33, "N24": -1.1, "C25": 0.33, "C29": 0.34, "N33": -1.08, "C34": 0.32}, "work_function_eV": {"clean": 4.37, "with_it": 3.67}, "d_band_centre_of_the_bonded_atoms_when_clean_eV": 0.95, "largest_move_of_a_slab_atom_Å": 0.22, "wavenumbers_cm-1": "29 48 56 66 74 102 116 120 132 143 163 173 178 186 189 195 204 228 237 244 255 267 271 284 296 308 312 320 328 346 352 355 386 405 416 500 517 541 558 878 911 931 937 993 1012 1028 1030 1048 1051 1053 1066 1073 1093 1095 1099 1100 1114 1119 1123 1187 1201 1216 1223 1373 1374 1378 1380 1393 1397 1399 1401 1406 1407 1416 1417 1420 1423 1426 1430 1434 1435 1440 1443 1446 1455 1457 1462 2852 2855 2857 2858 2870 2870 2876 2894 2897 2898 2899 2909 2909 2924 2943 2947 2961 3000 3007 3011 3020 3036 3044 3057", "structure_Å": "Ti1 0.00 0.00 2.18; C2 1.65 2.59 2.96; H3 1.54 2.34 4.03; H4 1.77 3.69 2.88; H5 2.56 2.13 2.58; N6 0.45 2.16 2.19; C7 -0.66 2.99 2.71; H8 -0.68 2.96 3.82; H9 -1.63 2.66 2.33; H10 -0.52 4.05 2.42; C11 1.10 -3.54 2.73; H12 2.04 -3.23 2.25; H13 1.14 -3.27 3.80; H14 1.04 -4.64 2.68; N15 -0.07 -2.94 2.08; C16 -1.24 -3.29 2.88; H17 -1.14 -2.92 3.92; H18 -2.16 -2.90 2.45; H19 -1.33 -4.40 2.93; C20 -2.94 -0.49 3.02; H21 -3.29 -1.18 3.81; H22 -3.03 -1.00 2.05; H23 -3.64 0.37 2.99; N24 -1.58 -0.05 3.26; C25 -1.52 0.57 4.58; H26 -1.76 -0.16 5.38; H27 -0.52 0.99 4.79; H28 -2.26 1.39 4.66; C29 1.26 -0.89 4.80; H30 0.25 -1.25 5.01; H31 1.96 -1.72 5.02; H32 1.51 -0.08 5.51; N33 1.40 -0.46 3.42; C34 2.81 -0.35 3.09; H35 3.36 0.27 3.84; H36 2.96 0.11 2.10; H37 3.30 -1.34 3.05; Si(s) 0.90 -0.26 -0.43; Ti(s) 0.04 -2.61 0.14; Ti(s) 0.77 2.23 0.11"}}, "notes": ["Whatever has over nine atoms other than H is in a wider cell than the rest. Each energy is taken against its own cell's clean slab.", "Another path has a saddle in rev-vdW-DF2, at +0.35 eV from this top.", "In RPBE the reactant lies above the free molecule at this structure, so that method's rates here mean little.", "In RPBE the top lies below the reactants or the products, so the barrier is only the rise to the higher of those."], "run_times": ["a search for a fragment's poses with the learned potential PET-MAD (157 atoms): 3,189 s on 16 vCPUs (AMD EPYC).", "a search for a step's saddles with the learned potential PET-MAD (157 atoms): 1,846 s on 16 vCPUs (AMD EPYC).", "rev-vdW-DF2 search for a saddle and its ends in our DFT code, with the learned potential PET-MAD choosing the steps, 2 runs (157 atoms): 1,217 to 1,649 s each on 16 vCPUs (AMD EPYC).", "rev-vdW-DF2 relaxation of a slab in our DFT code (120 atoms): 102 s on 16 vCPUs (AMD EPYC).", "rev-vdW-DF2 single point on a slab in our DFT code, with a search for lower electronic states, 3 runs (120 to 157 atoms): 76 to 768 s each on 16 vCPUs (AMD EPYC, Intel Xeon).", "r²SCAN+rVV10 single point on a slab in our DFT code, with a search for lower electronic states, 2 runs (120 to 157 atoms): 217 to 644 s each on 16 vCPUs (AMD EPYC, Intel Xeon).", "optB88-vdW single point on a slab in our DFT code, with a search for lower electronic states, 2 runs (120 to 157 atoms): 122 to 125 s each on 16 vCPUs (AMD EPYC, Intel Xeon).", "RPBE single point on a slab in our DFT code, with a search for lower electronic states, 2 runs (120 to 157 atoms): 199 to 221 s each on 16 vCPUs (Intel Xeon).", "searches for saddles and their ends with a learned potential, and not DFT (157 atoms): 16 s on one shared H100.", "rev-vdW-DF2 force constants of an adsorbate by finite differences in our DFT code, 7 runs (157 atoms): 1,047 to 1,886 s each on 16 vCPUs (AMD EPYC, Intel Xeon)."]}